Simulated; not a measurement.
{"formula": "Ca4Pt3Bi8", "space_group": "P-4m2", "property": "electric field gradients and quadrupole couplings", "method": {"name": "r²SCAN+rVV10", "program": "dft", "known_error": "These runs use's own PAW data, which differ from the ground state's."}, "notes": ["Spin–orbit coupling is left out, which can move the gradients at and beside Pt and Bi. In our tests it moved some heavy elements' by next to nothing, and Bi's in Bi₂Se₃ by over half."], "caution": "Some of these results are doubtful; see the notes after them.", "values": {"sites": {"Ca1": {"Vzz_1e21_V_per_m2": -0.98, "asymmetry": 0.13, "isotope": "43Ca", "quadrupole_coupling_size_MHz": 0.969, "highest_NQR_line_MHz": 0.207}, "Ca2": {"Vzz_1e21_V_per_m2": 1.2, "asymmetry": 0.01, "isotope": "43Ca", "quadrupole_coupling_size_MHz": 1.18, "highest_NQR_line_MHz": 0.253}, "Pt1": {"Vzz_1e21_V_per_m2": 4.56, "asymmetry": 0.0}, "Pt2": {"Vzz_1e21_V_per_m2": 3.29, "asymmetry": 0.0}, "Pt3": {"Vzz_1e21_V_per_m2": 10.5, "asymmetry": 0.0}, "Bi1": {"Vzz_1e21_V_per_m2": -51.0, "asymmetry": 0.13, "Vzz_axis": "along c", "isotope": "209Bi", "quadrupole_coupling_size_MHz": 521, "highest_NQR_line_MHz": 86.6}, "Bi2": {"Vzz_1e21_V_per_m2": -69.7, "asymmetry": 0.04, "Vzz_axis": "along c", "isotope": "209Bi", "quadrupole_coupling_size_MHz": 712, "highest_NQR_line_MHz": 119}, "Bi3": {"Vzz_1e21_V_per_m2": 33.1, "asymmetry": 0.14, "Vzz_axis": "along c", "isotope": "209Bi", "quadrupole_coupling_size_MHz": 338, "highest_NQR_line_MHz": 56.2}, "Bi4": {"Vzz_1e21_V_per_m2": 23.3, "asymmetry": 0.08, "Vzz_axis": "along c", "isotope": "209Bi", "quadrupole_coupling_size_MHz": 238, "highest_NQR_line_MHz": 39.6}}}, "structure": {"cell": {"a": 4.646, "c": 18.844}, "sites": [["Ca", "2g", 0, 0.5, 0.1153], ["Ca", "2g", 0, 0.5, 0.6118], ["Pt", "1a", 0, 0, 0], ["Pt", "1b", 0.5, 0.5, 0], ["Pt", "1c", 0.5, 0.5, 0.5], ["Bi", "2e", 0, 0, 0.2532], ["Bi", "2f", 0.5, 0.5, 0.2503], ["Bi", "2g", 0, 0.5, 0.4248], ["Bi", "2g", 0, 0.5, 0.9172]], "relaxed_in": "r²SCAN+rVV10", "starting_structure": "a calculated one from the Alexandria database"}, "ground_state": {"method": "r²SCAN+rVV10", "program": "dft", "energy_above_hull_meV_per_atom": 71, "magnetic_order": "none"}, "notes_on_the_results": {"notes": ["The gradients are for atoms at rest. Vzz is the tensor's principal value of largest size. A coupling is the size of eQVzz/h, for the isotope's tabulated quadrupole moment Q (Stone, IAEA, INDC(NDS)-0833, 2021, and for Bi arXiv:2503.19488). A site's number counts its element's sites in the structure's order.", "At Bi1, a coarser mesh of k-points changes the gradient by 5%.", "By Löwdin's projections in the DFT code, Bi1's p orbital along the axis of Vzz holds 1.32 electrons, and the two across it 1.02 each on average; Bi2's p orbital along the axis of Vzz holds 1.37 electrons, and the two across it 1.01 each on average; Bi3's p orbital along the axis of Vzz holds 1.06 electrons, and the two across it 1.22 each on average. These counts move charge from anions to cations, so they compare only between sites with like neighbours, and to about 0.03 electron. In our tests such counts followed large changes of a gradient, but not always those of about 10%.", "The gradient at Pt1, Pt2 and Pt3 is what is left of large parts that cancel.", "At Ca1, Ca2, Pt1, Pt2 and Pt3, a coarser mesh of k-points may change the gradient by up to a quarter, or by 0.04 × 10²¹ V/m² where it is small.", "We haven't compared a gradient at Pt1, Pt2 and Pt3 with measurement, so the known error doesn't cover it."]}, "run_times": {"this_property": ["r²SCAN+rVV10 single point with electric field gradients (15 atoms, 484 k-points): 1.8 min on 4 vCPUs (Intel Xeon).", "r²SCAN+rVV10 single point with electric field gradients on a coarser k-mesh as a check (15 atoms, 256 k-points): 99 s on 4 vCPUs (Intel Xeon).", "r²SCAN+rVV10 single point (15 atoms, 256 k-points): 31 s on 16 vCPUs (AMD EPYC).", "Together these used 22 vCPU-minutes."]}}